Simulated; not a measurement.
{"formula": "Ca2Mg2Zn", "space_group": "C2/c", "property": "plasma frequency and Fermi velocity", "method": {"name": "r²SCAN", "program": "The DFT code and BoltzTraP2 26.3.1", "known_error": "In our tests on 28 metals, its plasma frequencies missed the measured ones by 13% in the median and were mostly too high, most of all in the magnets Fe and FeSn, at 1.7 and 2.6 times the measured."}, "notes": ["BoltzTraP2 interpolated the bands from 12643 irreducible k-points. The sums over the Fermi surface are at 300 K, without spin–orbit coupling. The plasma frequency is Drude's, unscreened. All electrons are taken to have one mean free path λ, which isn't calculated. Correlations that make electrons heavier are left out."], "structure": {"cell": {"a": 11.239, "b": 6.733, "c": 7.669, "beta": 109.09}, "sites": [["Ca", "8f", 0.1601, 0.0905, 0.1392], ["Mg", "8f", 0.0986, 0.3833, 0.4609], ["Zn", "4e", 0, 0.7291, 0.25]], "relaxed_in": "r²SCAN", "starting_structure": "a calculated one from the Alexandria database"}, "values": {"plasma_frequency_eV": 3.78, "rms_fermi_velocity_1e5_m_per_s": 4.72, "resistivity_times_mean_free_path_1e-16_ohm_m2": 17.6, "lowest_plasma_frequency_eV": 2.92, "highest_plasma_frequency_eV": 4.48, "resistivity_times_mean_free_path_along_best_axis_1e-16_ohm_m2": 12.9, "resistivity_times_mean_free_path_along_worst_axis_1e-16_ohm_m2": 27.9}, "ground_state": {"method": "r²SCAN", "program": "dft", "energy_above_hull_meV_per_atom": 59, "magnetic_order": "none"}, "notes_on_the_results": {"notes": ["The plasma frequency is 4.48 eV at 21° from c, 3.78 along b and 2.92 along [101], with a root mean square of 3.78. On their own k-mesh, these sums have 0.67 states per eV and atom at the Fermi level.", "The resistivity times λ is 12.9 × 10⁻¹⁶ Ω m² at 20° from c, 17.5 along b and 27.9 along [101], with a harmonic mean of 17.6."]}, "run_times": {"this_property": ["r²SCAN single point with band energies, 16 runs (10 atoms, 180 k-points): from 12 s (bands at 226 k-points) to 75 s (bands at 2,528 k-points) on 16 vCPUs (Intel Xeon), summing to 11 min.", "BoltzTraP2, band interpolation and Boltzmann transport, 4 runs (10 atoms, 7 bands): from 3 s (88 irreducible k-points) to 11 s (1,581 irreducible k-points) on 4 vCPUs (AMD EPYC), summing to 21 s.", "BoltzTraP2, band interpolation and Boltzmann transport, 2 runs (10 atoms, 7 bands): 63 s (4,482 irreducible k-points) and 8.7 min (12,643 irreducible k-points) on 32 vCPUs.", "Together these used 8.1 vCPU-hours."]}}